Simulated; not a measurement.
{"formula": "CsK2CrO4", "space_group": "I-42m", "property": "band gap", "method": {"name": "HSE06, without phonons or spin–orbit coupling", "program": "dft", "known_error": "In our tests on 44 magnetic insulators of 3d metals, HSE06 missed the measured gap, mostly an edge of absorption, by 0.7 eV on average, and was usually too wide."}, "notes": ["The least direct gap is taken within one spin.", "HSE06 can hold up moments and open a false gap in a compound that is really a metal, as many with one d electron or a mixed valence are.", "Coordinates of k are in the reciprocal axes of the conventional cell.", "The remaining notes are on the crystal's structure and ground state.", "r²SCAN+U can choose the wrong magnetic order, or give one to a crystal that really has none."], "caution": "The crystal's structure or ground state is in some doubt; see the notes after the results.", "structure": {"cell": {"a": 6.396, "c": 7.712}, "sites": [["Cs", "2a", 0, 0, 0], ["K", "4d", 0, 0.5, 0.25], ["Cr", "2b", 0, 0, 0.5], ["O", "8i", 0.1585, 0.1585, 0.38]], "relaxed_in": "r²SCAN+U (U = 1 eV on Cr)", "starting_structure": "a calculated one, made by putting other elements into a structure from the Materials Project or the Crystallography Open Database and relaxing it with the learned potential PET-OMat"}, "values": {"band_gap_eV": 2.26, "gap_type": "indirect", "valence_top_at": "zone-boundary point k = (0.5, 0, 0.5)", "conduction_bottom_at": "zone-boundary point k = (0, 0, 1)", "least_direct_gap_eV": 2.56, "least_direct_gap_at": "zone-boundary point k = (0.5, 0, 0.5)", "sizes_of_the_largest_moments_within_atomic_spheres_μB": {"Cr": 0.78}}, "ground_state": {"method": "r²SCAN+U", "program": "dft", "energy_above_hull_meV_per_atom": 29, "band_gap_eV": 0.51, "magnetic_order": "ferromagnetic", "kind_of_order_is_decided_in_this_method": false}, "notes_on_the_results": {"notes": ["Both edges belong to the majority spin.", "The remaining notes are on the crystal's structure and ground state.", "The magnetic order is undecided, since the lowest states are too close to rank with confidence.", "The gap depends on the order: in r²SCAN+U and on the same k-points, another state, with opposed spins and no net moment, has a gap that is 0.17 eV wider."]}, "run_times": {"this_property": ["HSE06 single point with band energies (8 atoms, 75 k-points, bands at 5 k-points, spin-polarised): 28 s on 16 vCPUs (AMD EPYC)."]}}